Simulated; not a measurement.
{"formula": "Sr4RuO6", "space_group": "R-3c", "property": "infrared spectrum", "method": {"name": "r²SCAN, from the harmonic vibrations at Γ and the Born charges, with those charges from Berry phases, and with the electronic permittivity in HSE06", "program": "dft", "known_error": "In our tests of r²SCAN on 200 measured infrared and Raman lines of 41 crystals, half of the frequencies were within 1.6% and nine in ten within 7%, soft ones worst, but no intensity was compared with a measurement; none of those tests was on a magnet."}, "notes": ["In our tests HSE06's electronic permittivity was 5% below the measured one in MnO, and 7 to 25% below PBEsol+U's in four oxides.", "By symmetry, the optical modes are 4A1g + 10Eg, seen in Raman spectra alone; 6A2u + 11Eu, seen in infrared spectra alone; and 5A1u + 6A2g, seen in neither.", "The lines are at their harmonic, transverse frequencies. Stability away from Γ wasn't calculated. Intensities are areas, averaged over directions and for a mole of the formula as it's written. A relative one has the largest as 100, and is null where symmetry forbids the line. Brackets give the direction of the field that is absorbed. Only the main shares of the kinetic energy are given. A line with no motion named may still stretch bonds.", "The remaining notes are on the crystal's structure and ground state.", "r²SCAN can choose the wrong magnetic order, or give one to a crystal that really has none."], "caution": "Some of these results are doubtful; see the notes after them.", "values": {"infrared_active_lines": 17, "strongest_line_cm-1": 438, "its_intensity_km_per_mol": 2125, "total_intensity_km_per_mol": 7879, "highest_polar_longitudinal_frequency_cm-1": 596, "lines": [{"frequency_cm-1": 85, "symmetry": "Eg", "relative_intensity": null, "raman_active": true, "kinetic_energy": "Sr 88%"}, {"frequency_cm-1": 106, "symmetry": "Eu (⊥ c)", "relative_intensity": 5, "raman_active": false, "kinetic_energy": "Sr 88%"}, {"frequency_cm-1": 109, "symmetry": "A1g", "relative_intensity": null, "raman_active": true, "kinetic_energy": "Sr 100%"}, {"frequency_cm-1": 115, "symmetry": "Eg", "relative_intensity": null, "raman_active": true, "kinetic_energy": "Sr 99%"}, {"frequency_cm-1": 116, "symmetry": "A2g", "relative_intensity": null, "raman_active": false, "kinetic_energy": "Sr 97%"}, {"frequency_cm-1": 120, "symmetry": "A2u (∥ c)", "relative_intensity": 0, "raman_active": false, "kinetic_energy": "Sr 83%"}, {"frequency_cm-1": 135, "symmetry": "Eu (⊥ c)", "relative_intensity": 3, "raman_active": false, "kinetic_energy": "Sr 73%, Ru 20%"}, {"frequency_cm-1": 139, "symmetry": "A2u (∥ c)", "relative_intensity": 3, "raman_active": false, "kinetic_energy": "Sr 85%"}, {"frequency_cm-1": 147, "symmetry": "A1u", "relative_intensity": null, "raman_active": false, "kinetic_energy": "Sr 93%"}, {"frequency_cm-1": 151, "symmetry": "Eg", "relative_intensity": null, "raman_active": true, "kinetic_energy": "Sr 97%"}, {"frequency_cm-1": 163, "symmetry": "Eu (⊥ c)", "relative_intensity": 2, "raman_active": false, "kinetic_energy": "Ru 44%, Sr 30%, O 26%", "motion": "shifts RuO₆ groups"}, {"frequency_cm-1": 163, "symmetry": "A2g", "relative_intensity": null, "raman_active": false, "kinetic_energy": "Sr 96%"}, {"frequency_cm-1": 166, "symmetry": "Eg", "relative_intensity": null, "raman_active": true, "kinetic_energy": "Sr 94%"}, {"frequency_cm-1": 172, "symmetry": "Eu (⊥ c)", "relative_intensity": 25, "raman_active": false, "kinetic_energy": "Sr 72%"}, {"frequency_cm-1": 187, "symmetry": "A2g", "relative_intensity": null, "raman_active": false, "kinetic_energy": "O 94%", "motion": "turns RuO₆ groups"}, {"frequency_cm-1": 188, "symmetry": "Eu (⊥ c)", "relative_intensity": 41, "raman_active": false, "kinetic_energy": "Sr 63%, O 26%"}, {"frequency_cm-1": 197, "symmetry": "A1u", "relative_intensity": null, "raman_active": false, "kinetic_energy": "Ru 66%, O 29%", "motion": "shifts RuO₆ groups"}, {"frequency_cm-1": 220, "symmetry": "A1g", "relative_intensity": null, "raman_active": true, "kinetic_energy": "O 100%", "motion": "turns RuO₆ groups"}, {"frequency_cm-1": 227, "symmetry": "A2g", "relative_intensity": null, "raman_active": false, "kinetic_energy": "Sr 93%"}, {"frequency_cm-1": 242, "symmetry": "A2u (∥ c)", "relative_intensity": 25, "raman_active": false, "kinetic_energy": "O 57%, Sr 35%"}, {"frequency_cm-1": 247, "symmetry": "A2u (∥ c)", "relative_intensity": 15, "raman_active": false, "kinetic_energy": "O 62%, Sr 25%", "motion": "bends RuO₆ groups"}, {"frequency_cm-1": 260, "symmetry": "Eg", "relative_intensity": null, "raman_active": true, "kinetic_energy": "O 97%", "motion": "turns RuO₆ groups"}, {"frequency_cm-1": 290, "symmetry": "A1u", "relative_intensity": null, "raman_active": false, "kinetic_energy": "O 95%", "motion": "bends RuO₆ groups"}, {"frequency_cm-1": 296, "symmetry": "Eg", "relative_intensity": null, "raman_active": true, "kinetic_energy": "O 89%", "motion": "turns RuO₆ groups"}, {"frequency_cm-1": 307, "symmetry": "Eu (⊥ c)", "relative_intensity": 19, "raman_active": false, "kinetic_energy": "O 67%, Ru 31%", "motion": "bends RuO₆ groups"}, {"frequency_cm-1": 327, "symmetry": "Eu (⊥ c)", "relative_intensity": 9, "raman_active": false, "kinetic_energy": "O 83%", "motion": "bends RuO₆ groups"}, {"frequency_cm-1": 348, "symmetry": "Eg", "relative_intensity": null, "raman_active": true, "kinetic_energy": "O 98%", "motion": "bends RuO₆ groups"}, {"frequency_cm-1": 374, "symmetry": "Eu (⊥ c)", "relative_intensity": 0, "raman_active": false, "kinetic_energy": "O 98%", "motion": "bends RuO₆ groups"}, {"frequency_cm-1": 382, "symmetry": "Eg", "relative_intensity": null, "raman_active": true, "kinetic_energy": "O 99%", "motion": "stretches Ru–O antisymmetrically"}, {"frequency_cm-1": 387, "symmetry": "A2u (∥ c)", "relative_intensity": 88, "raman_active": false, "kinetic_energy": "O 60%, Ru 38%"}, {"frequency_cm-1": 398, "symmetry": "Eg", "relative_intensity": null, "raman_active": true, "kinetic_energy": "O 98%", "motion": "bends RuO₆ groups"}, {"frequency_cm-1": 400, "symmetry": "A2g", "relative_intensity": null, "raman_active": false, "kinetic_energy": "O 92%", "motion": "bends RuO₆ groups"}, {"frequency_cm-1": 403, "symmetry": "Eu (⊥ c)", "relative_intensity": 12, "raman_active": false, "kinetic_energy": "O 96%"}, {"frequency_cm-1": 419, "symmetry": "A2u (∥ c)", "relative_intensity": 1, "raman_active": false, "kinetic_energy": "O 93%"}, {"frequency_cm-1": 438, "symmetry": "Eu (⊥ c)", "relative_intensity": 100, "raman_active": false, "kinetic_energy": "O 78%, Ru 20%", "motion": "bends RuO₆ groups"}, {"frequency_cm-1": 445, "symmetry": "A1u", "relative_intensity": null, "raman_active": false, "kinetic_energy": "O 74%, Ru 26%", "motion": "stretches Ru–O antisymmetrically"}, {"frequency_cm-1": 455, "symmetry": "A1g", "relative_intensity": null, "raman_active": true, "kinetic_energy": "O 100%", "motion": "bends RuO₆ groups"}, {"frequency_cm-1": 475, "symmetry": "Eg", "relative_intensity": null, "raman_active": true, "kinetic_energy": "O 97%", "motion": "stretches Ru–O antisymmetrically"}, {"frequency_cm-1": 489, "symmetry": "A1u", "relative_intensity": null, "raman_active": false, "kinetic_energy": "O 100%", "motion": "bends RuO₆ groups"}, {"frequency_cm-1": 505, "symmetry": "Eu (⊥ c)", "relative_intensity": 21, "raman_active": false, "kinetic_energy": "O 84%, Ru 15%", "motion": "stretches Ru–O antisymmetrically"}, {"frequency_cm-1": 565, "symmetry": "A2g", "relative_intensity": null, "raman_active": false, "kinetic_energy": "O 100%", "motion": "stretches Ru–O symmetrically"}, {"frequency_cm-1": 581, "symmetry": "A1g", "relative_intensity": null, "raman_active": true, "kinetic_energy": "O 100%", "motion": "stretches Ru–O symmetrically"}]}, "structure": {"cell": {"a": 9.791, "c": 11.759}, "sites": [["Sr", "6a", 0, 0, 0.25], ["Sr", "18e", 0.3639, 0, 0.25], ["Ru", "6b", 0, 0, 0], ["O", "36f", 0.0275, 0.1842, 0.4018]], "relaxed_in": "r²SCAN", "starting_structure": "a calculated one from the Alexandria database"}, "ground_state": {"method": "r²SCAN", "program": "dft", "energy_above_hull_meV_per_atom": 0, "magnetic_order": "antiferromagnetic"}, "notes_on_the_results": {"notes": ["The second strongest line, at 387 cm⁻¹, is 88% as strong as the strongest, so a small error could make them change places.", "The Born charges, as means over directions and each element's atoms, are 2.56 for Sr, 3.63 for Ru and −2.31 for O.", "The remaining notes are on the crystal's structure and ground state.", "Without a U, the gap in r²SCAN of a compound with moments on an open d shell can be several times too narrow.", "The ground state leaves out spin–orbit coupling, which is strong on Ru, and can change or remove the moments, and with them the order and any gap."]}, "run_times": {"this_property": ["r²SCAN finite-difference Γ-point phonons with their ground state (22 atoms, 128 k-points, spin-polarised): 23 min on 16 vCPUs (AMD EPYC).", "r²SCAN single point with Berry-phase polarisation, 13 runs (22 atoms, 6×6×6 k-mesh, spin-polarised): 78 s to 5.1 min each on 16 vCPUs (AMD EPYC), summing to 55 min.", "HSE06 single point (22 atoms, 32 k-points, spin-polarised): 7.2 min on 16 vCPUs (Intel Xeon).", "HSE06 DFPT permittivity and Born charges with their ground state (22 atoms, 32 k-points, spin-polarised): 27 min on 32 vCPUs (Intel Xeon).", "Together these used 37 vCPU-hours."]}}